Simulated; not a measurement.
{"formula": "Li3RaP2", "space_group": "C2/m", "property": "relaxed structure and formation energy", "method": {"name": "r²SCAN", "program": "dft", "known_error": "On compounds other than oxides and halides in our tests, it missed measured formation enthalpies by 0.06 eV per atom and volumes by 1.6% on average."}, "notes": ["A learned potential took the relaxation's first steps, and DFT finished it. No distortion of lower symmetry was looked for, except any that an order of spins or orbitals brings, so the crystal may be unstable against one.", "The values with spin–orbit coupling rest on a further run, with no atom moved. All the others leave it out.", "The hull is built from a list of measured and predicted phases of these elements, in the same method. Most of those were relaxed by a learned potential and then loosely by DFT, which in a few left the potential's cell as it was.", "A label such as Li1 counts that element's sites, in the structure's order.", "The formation energy is relative to bcc Li, bcc Ra and black P (measured enthalpies usually start from red P or else from white P, which lies higher).", "Our list of phases has no other structure of this formula, so none was compared.", "Nearly all the compounds of Ra from which the hull is built are copies of like elements' compounds, so a missing competing phase is likelier than usual.", "Radium has no stable isotope, so this crystal is radioactive."], "values": {"formation_energy_eV_per_atom": -0.892, "energy_above_hull_meV_per_atom": 5, "cohesive_energy_eV_per_atom": 3.05, "band_gap_eV": 0.77, "gap_is_direct": false, "least_direct_gap_eV": 0.92, "density_g_per_cm3": 4.16, "volume_Å3_per_atom": 20.52, "magnetic_order": "none", "formation_energy_with_spin_orbit_eV_per_atom": -0.894, "band_gap_with_spin_orbit_eV": 0.76, "least_direct_gap_with_spin_orbit_eV": 0.93, "dimensions_of_bonding": 3, "is_polar": false, "nearest_neighbours_Å": {"P–P": 2.28, "Li–P": 2.53, "Li–Li": 2.62, "Ra–P": 3.28}, "neighbours": {"Li1": "4 P (1 at 2.53, 2 at 2.62 and 1 at 3.02 Å) and 5 Li (1 at 2.82, 2 at 2.85 and 2 at 3.15 Å) [LiP₄ tetrahedron, uneven bonds, angles 101 to 120°]", "Li2": "5 Li (1 at 2.62, 2 at 2.99 and 2 at 3.15 Å) and 4 P (1 at 2.67 and 3 at 2.72 Å) [LiP₄ tetrahedron, angles 103 to 115°]", "Li3": "3 P at 2.54 Å and 1 Li at 2.62 Å [LiP₃, with angles of 119 and 121°]", "Ra": "7 P at 3.28 to 3.56 Å and 6 Li at 3.38 to 3.53 Å [1 more P at 4.24 Å]", "P1": "7 Li at 2.53 to 3.02 Å and 3 Ra (2 at 3.51 and 1 at 3.56 Å)", "P2": "1 P at 2.28 Å, 4 Li (1 at 2.54, 2 at 2.62 and 1 at 2.67 Å) and 4 Ra (2 at 3.28 and 2 at 3.41 Å)"}, "lowest_mixture_of_other_formulas": [{"formula": "Li4RaP2", "space_group": "R-3m", "share_of_atoms": 0.583, "formation_energy_eV_per_atom": -0.887, "structure_is_by_analogy": true}, {"formula": "Li2RaP2", "space_group": "I4/mmm", "share_of_atoms": 0.417, "formation_energy_eV_per_atom": -0.91, "structure_is_by_analogy": true}], "energy_above_that_mixture_meV_per_atom": 5}, "structure": {"cell": {"a": 15.565, "b": 4.41, "c": 7.798, "beta": 113.03}, "sites": [["Li", "4i", 0.0226, 0, 0.3419], ["Li", "4i", 0.3205, 0, 0.5528], ["Li", "4i", 0.4016, 0, 0.315], ["Ra", "4i", 0.1558, 0, 0.0885], ["P", "4i", 0.1677, 0, 0.6414], ["P", "4i", 0.4844, 0, 0.8448]], "relaxed_in": "r²SCAN", "before_relaxation": {"source": "a guess, made by putting other elements into another crystal's structure, with its cell estimated from like compounds, by learned potentials and a fit to DFT's volumes", "space_group": "C2/m", "cell": {"a": 15.602, "b": 4.445, "c": 7.805, "beta": 112.26}, "sites": [["Li", "4i", 0.0155, 0, 0.3381], ["Li", "4i", 0.323, 0, 0.5559], ["Li", "4i", 0.4013, 0, 0.3162], ["Ra", "4i", 0.1558, 0, 0.0941], ["P", "4i", 0.1625, 0, 0.6257], ["P", "4i", 0.4862, 0, 0.8478]]}}, "notes_on_the_results": {"notes": ["Through its 4 P, Li1 shares a face with 1 Ra, edges with 5 Li and 1 Ra, and corners with 8 Li (Li–P–Li 81 to 169°) and 9 Ra. Through its 4 P, Li2 shares edges with 5 Li and 3 Ra, and corners with 11 Li (Li–P–Li 101 to 169°) and 7 Ra. Through its 3 P, Li3 shares edges with 3 Li and 3 Ra, and corners with 9 Li (Li–P–Li 81 to 155°) and 4 Ra. Through its 7 P, Ra shares faces with 1 Li and 3 Ra, edges with 7 Li and 4 Ra, and corners with 20 Li.", "The relaxed crystal is itself among the listed phases, one built by analogy with a form of Li₃BaP₂.", "No moments survive from a start with parallel spins.", "The band gap is indirect, from a point near k = (0.33, 0, −0.47) to a point near k = (0.89, 0.47, −0.5). The least direct gap lies at a point near k = (0.66, 0, −0.56). Here k is in the reciprocal axes of the conventional cell.", "At its size, the gap in r²SCAN is typically 20 to 40% too narrow, by our tests, and can be under half the real one."]}, "run_times": {"relaxation_and_ground_state": ["The learned potential PET-MAD, first guess at the structure, which DFT may not use (12 atoms): 14 s on 4 vCPUs (Intel Xeon).", "r²SCAN single point, 3 runs (12 atoms): from 11 s (60 k-points) to 28 s (45 k-points, spin-polarised) on 4 vCPUs (Intel Xeon), summing to 61 s.", "r²SCAN relaxation (12 atoms, 80 k-points, 7 steps): 41 s on 16 vCPUs (Intel Xeon).", "r²SCAN single point with band energies, 2 runs (12 atoms, 96 k-points): 7 s (bands at 50 k-points) and 11 s (bands at 158 k-points) on 16 vCPUs (Intel Xeon).", "r²SCAN single point with band energies (12 atoms, 96 k-points, bands at 26 k-points): 26 s on 4 vCPUs (Intel Xeon).", "r²SCAN+SOC single point with band energies (12 atoms, 60 k-points, bands at 13 k-points): 33 s on 16 vCPUs (Intel Xeon).", "Together these used 31 vCPU-minutes."]}}